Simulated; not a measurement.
{"formula": "Ba3ScAs3", "space_group": "P2_1/c", "property": "relaxed structure and formation energy", "method": {"name": "r²SCAN+rVV10", "program": "dft"}, "notes": ["A learned potential took the relaxation's first steps, and DFT finished it. No distortion of lower symmetry was looked for, except any that an order of spins or orbitals brings, so the crystal may be unstable against one.", "The hull is built from a list of measured and predicted phases of these elements, in the same method. Most of those were relaxed by a learned potential and then loosely by DFT, which in a few left the potential's cell as it was.", "In our tests the cohesive energies of 22 transition metals missed by 0.4 eV per atom on average, and a compound carries its elements' errors in proportion.", "A label such as Ba1 counts that element's sites, in the structure's order.", "Our list of phases has no other structure of this formula, so none was compared.", "The gap in r²SCAN+rVV10 is typically 20 to 30% too narrow, by our tests."], "values": {"formation_energy_eV_per_atom": -1.434, "energy_above_hull_meV_per_atom": 0, "cohesive_energy_eV_per_atom": 4.3, "band_gap_eV": 1.55, "gap_is_direct": false, "least_direct_gap_eV": 1.59, "density_g_per_cm3": 4.66, "volume_Å3_per_atom": 34.73, "magnetic_order": "none", "dimensions_of_bonding": 3, "is_polar": false, "nearest_neighbours_Å": {"Sc–As": 2.61, "Ba–As": 3.16}, "neighbours": {"Ba1": "5 As at 3.24 to 3.58 Å [BaAs₅ square pyramid; 1 more As at 4.02 Å]", "Ba2": "5 As at 3.16 to 3.66 Å and 1 Sc at 3.56 Å [1 more As at 4.29 Å]", "Ba3": "6 As at 3.35 to 3.71 Å [BaAs₆ octahedron, uneven bonds, angles 74 to 96°]", "Sc": "4 As at 2.61 to 2.67 Å and 1 Sc at 3.51 Å [ScAs₄ tetrahedron, angles 97 to 116°]", "As1": "2 Sc at 2.65 and 2.67 Å (83° apart) and 4 Ba at 3.26 to 3.58 Å", "As2 and As3": "1 Sc at 2.61 to 2.62 Å and 6 Ba at 3.16 to 3.71 Å"}, "lowest_mixture_of_other_formulas": [{"formula": "Ba3As2", "space_group": "I-42d", "share_of_atoms": 0.714, "formation_energy_eV_per_atom": -1.353, "structure_is_by_analogy": true}, {"formula": "ScAs", "space_group": "Fm-3m", "share_of_atoms": 0.286, "formation_energy_eV_per_atom": -1.612, "structure_is_from": "the Materials Project"}], "energy_above_that_mixture_meV_per_atom": -7}, "structure": {"cell": {"a": 9.289, "b": 8.107, "c": 13.012, "beta": 97}, "sites": [["Ba", "4e", 0.085, 0.1635, 0.1283], ["Ba", "4e", 0.312, 0.7312, 0.7869], ["Ba", "4e", 0.399, 0.2321, 0.9206], ["Sc", "4e", 0.1688, 0.5851, 0.0478], ["As", "4e", 0.08, 0.0628, 0.3701], ["As", "4e", 0.2566, 0.6159, 0.5127], ["As", "4e", 0.3755, 0.0763, 0.6591]], "relaxed_in": "r²SCAN+rVV10", "before_relaxation": {"source": "a calculated one from the Alexandria database", "space_group": "P2_1/c", "cell": {"a": 9.413, "b": 8.202, "c": 13.123, "beta": 96.25}, "sites": [["Ba", "4e", 0.0814, 0.1633, 0.1302], ["Ba", "4e", 0.3202, 0.7286, 0.79], ["Ba", "4e", 0.3974, 0.2323, 0.9235], ["Sc", "4e", 0.1662, 0.5871, 0.0502], ["As", "4e", 0.0854, 0.0579, 0.3719], ["As", "4e", 0.257, 0.6156, 0.5153], ["As", "4e", 0.369, 0.0758, 0.6606]]}}, "notes_on_the_results": {"notes": ["Through its 5 As, Ba1 shares edges with 5 Ba and 2 Sc, and corners with 11 Ba (Ba–As–Ba 106 to 154°) and 3 Sc. Through its 5 As, Ba2 shares a face with 1 Ba, edges with 5 Ba and 2 Sc, and corners with 10 Ba (Ba–As–Ba 113 to 148°) and 2 Sc. Through its 6 As, Ba3 shares a face with 1 Ba, edges with 7 Ba and 2 Sc, and corners with 11 Ba (Ba–As–Ba 106 to 154°) and 3 Sc. Through its 4 As, Sc shares edges with 6 Ba and 1 Sc, and corners with 8 Ba.", "The formation energy is relative to bcc Ba, hcp Sc (ferromagnetic in r²SCAN+rVV10, unlike the real metal; the moments lower that metal by about 40 meV per Sc atom) and grey As.", "The relaxed crystal is itself among the listed phases, one from Alexandria.", "No moments survive from a start with parallel spins.", "The band gap is indirect, from a point near k = (0.47, 0.44, 0.13) to a point near k = (0.19, 0.44, −0.01). At their nearest, the two edges' k-points lie 0.21 Å⁻¹ apart. The least direct gap lies at a point near k = (0.21, 0.44, 0.04). Here k is in the reciprocal axes of the conventional cell."], "on_the_method": {"known_error": "On compounds with a large volume per atom in our tests, it missed measured formation enthalpies by 0.06 eV per atom and volumes by 1.7% on average. Its competing phases and elements may have used any of our builds. Put on one zero, their energies agreed within 0.13 meV per atom in nine of ten, but about one magnetic run in fifty ended in another state."}}, "run_times": {"relaxation_and_ground_state": ["The learned potential PET-MAD, first guess at the structure, which DFT may not use (28 atoms): 12 s on 4 vCPUs (AMD EPYC).", "r²SCAN+rVV10 single point, 2 runs (28 atoms): 12 s (12 k-points, spin-polarised) and 20 s (48 k-points) on 16 vCPUs (AMD EPYC).", "r²SCAN+rVV10 relaxation (28 atoms, 12 k-points, 6 steps): 19 s on 16 vCPUs (AMD EPYC).", "r²SCAN+rVV10 single point with band energies, 4 runs (28 atoms, 12 k-points): from 30 s (bands at 42 k-points) to 48 s (bands at 75 k-points) on 16 vCPUs (AMD EPYC), summing to 2.6 min.", "Together these used 55 vCPU-minutes."]}}